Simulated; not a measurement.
{"formula": "Sr5La5CuNi4O20", "space_group": "P1", "property": "relaxed structure and formation energy", "method": {"name": "r²SCAN+U (U = 2.4 eV on Ni)", "program": "dft", "known_error": "On oxides and halides with a U in our tests, it missed measured formation enthalpies by 0.03 eV per atom and volumes by 1% on average. Its competing phases and elements may have used any of our builds. Put on one zero, their energies agreed within 0.13 meV per atom in nine of ten, but about one magnetic run in fifty ended in another state."}, "notes": ["A learned potential took the relaxation's first steps, and DFT finished it. No distortion of lower symmetry was looked for, except any that an order of spins or orbitals brings, so the crystal may be unstable against one.", "The hull is built from a list of measured and predicted phases of these elements, in the same method. Most of those were relaxed by a learned potential and then loosely by DFT, which in a few left the potential's cell as it was.", "The energies of the metals with a U, and of O₂, F₂ and Cl₂, each have a shift that is fitted to measured formation enthalpies.", "A label such as Sr1 counts that element's sites, in the structure's order.", "Our list of phases has no other structure of this formula, so none was compared.", "The relaxed crystal is itself among the listed phases, one from the Materials Project.", "r²SCAN binds monovalent Cu in oxides too weakly against divalent Cu and the metal, by about 0.1 eV for each Cu atom in our test against measurement. So it makes Cu₂O unstable against CuO and Cu, though the real one is stable.", "r²SCAN+U can choose the wrong magnetic order, or give one to a crystal that really has none."], "caution": "Some of these results are doubtful; see the notes after them.", "values": {"formation_energy_eV_per_atom": -2.652, "energy_above_hull_meV_per_atom": 3, "band_gap_eV": 0.05, "gap_is_direct": false, "least_direct_gap_eV": 0.19, "density_g_per_cm3": 6.37, "volume_Å3_per_atom": 13.04, "magnetic_order": "ferrimagnetic", "kind_of_order_is_decided_in_this_method": true, "net_moment_μB_per_formula_unit": 2.0, "dimensions_of_bonding": 3, "is_polar": true, "nearest_neighbours_Å": {"Ni–O": 1.87, "Cu–O": 1.92, "La–O": 2.38, "Sr–O": 2.45}, "neighbours": {"Sr1, Sr2, Sr3, Sr4 and Sr5": "9 O at 2.45 to 2.85 Å", "La1, La2, La3, La4 and La5": "9 O at 2.38 to 2.76 Å", "Cu": "6 O at 1.92 to 2.16 Å [CuO₆ octahedron, uneven bonds, angles 86 to 94°]", "Ni1": "6 O at 1.87 to 1.97 Å [NiO₆ octahedron]", "Ni2 and Ni3": "6 O at 1.88 to 2.06 Å [NiO₆ octahedron, angles 86 to 94°]", "Ni4": "6 O at 1.92 to 2.08 Å [NiO₆ octahedron, angles 86 to 94°]", "O1 and O2": "1 Ni at 1.94 to 2.03 Å, 4 Sr at 2.48 to 2.78 Å and 1 La at 2.39 to 2.65 Å", "O3 and O4": "1 Ni at 2.06 to 2.08 Å, 2 La at 2.38 to 2.67 Å and 3 Sr at 2.74 to 2.85 Å", "O5": "1 Cu at 2.08 Å, 2 La at 2.38 and 2.69 Å and 3 Sr (1 at 2.74, 1 at 2.75 and 1 at 2.80 Å)", "O6": "1 Cu at 2.16 Å, 4 La (1 at 2.39 and 3 at 2.70 to 2.76 Å) and 1 Sr at 2.79 Å", "O7 and O8": "1 Ni at 2.03 to 2.05 Å, 2 Sr (1 at 2.45 to 2.46 and 1 at 2.83 Å) and 3 La at 2.62 to 2.74 Å", "O9": "1 Ni at 2.03 Å, 1 Sr at 2.47 Å and 4 La (2 at 2.72, 1 at 2.75 and 1 at 2.76 Å)", "O10": "1 Ni at 1.97 Å, 2 Sr at 2.48 and 2.77 Å and 3 La (1 at 2.69, 1 at 2.73 and 1 at 2.74 Å)", "O11, O12, O19 and O20": "1 Ni at 1.89 to 1.93 Å, 1 Cu at 1.92 to 1.95 Å (Ni–O–Cu 174 to 176°), 2 La at 2.53 to 2.57 Å and 2 Sr at 2.59 to 2.63 Å", "O13, O14, O15, O16, O17 and O18": "2 Ni at 1.87 to 1.97 Å (175 to 178° apart), 2 La at 2.52 to 2.58 Å and 2 Sr at 2.59 to 2.63 Å"}, "shortest_distances_of_other_pairs_Å": {"La–Cu": 3.17, "La–Ni": 3.17, "Sr–Ni": 3.18, "Sr–Cu": 3.2, "Sr–La": 3.44, "Sr–Sr": 3.8, "La–La": 3.82, "Ni–Ni": 3.82, "Cu–Ni": 3.84}, "lowest_mixture_of_other_formulas": [{"formula": "SrLaNiO4", "space_group": "Cmmm", "share_of_atoms": 0.8, "formation_energy_eV_per_atom": -2.673, "structure_is_from": "our own calculations"}, {"formula": "SrLaCuO4", "space_group": "I4mm", "share_of_atoms": 0.2, "formation_energy_eV_per_atom": -2.582, "structure_is_from": "the Materials Project"}], "energy_above_that_mixture_meV_per_atom": 3}, "structure": {"cell": {"a": 6.767, "b": 8.587, "c": 8.58, "alpha": 90.05, "beta": 67.55, "gamma": 82.69}, "sites": [["Sr", "1a", 0, 0, 0], ["Sr", "1a", -0.001, 0.5987, 0.8024], ["Sr", "1a", -0.0001, 0.1996, 0.6035], ["Sr", "1a", 0.0004, 0.3993, 0.2002], ["Sr", "1a", 0.4315, 0.8559, 0.5719], ["La", "1a", 0.4406, 0.2559, 0.7682], ["La", "1a", 0.4427, 0.0551, 0.1712], ["La", "1a", 0.4433, 0.4569, 0.3705], ["La", "1a", 0.444, 0.6545, 0.9673], ["La", "1a", 0.9889, 0.8002, 0.405], ["Cu", "1a", 0.7244, 0.7278, 0.1842], ["Ni", "1a", 0.7183, 0.9272, 0.7859], ["Ni", "1a", 0.7263, 0.3263, 0.9839], ["Ni", "1a", 0.7246, 0.1282, 0.3846], ["Ni", "1a", 0.725, 0.5264, 0.5845], ["O", "1a", 0.0318, 0.894, 0.6838], ["O", "1a", 0.0548, 0.2912, 0.8857], ["O", "1a", 0.0562, 0.0857, 0.2893], ["O", "1a", 0.0598, 0.505, 0.4804], ["O", "1a", 0.0604, 0.6961, 0.0897], ["O", "1a", 0.3753, 0.7624, 0.2821], ["O", "1a", 0.3943, 0.5482, 0.6875], ["O", "1a", 0.3972, 0.1722, 0.4817], ["O", "1a", 0.3984, 0.3574, 0.0814], ["O", "1a", 0.4002, 0.9608, 0.8875], ["O", "1a", 0.7107, 0.8308, 0.985], ["O", "1a", 0.7102, 0.5297, 0.0882], ["O", "1a", 0.7096, 0.1233, 0.8863], ["O", "1a", 0.7151, 0.4242, 0.7911], ["O", "1a", 0.7136, 0.2302, 0.1839], ["O", "1a", 0.7106, 0.7303, 0.6896], ["O", "1a", 0.7108, 0.027, 0.5918], ["O", "1a", 0.7201, 0.3266, 0.486], ["O", "1a", 0.7136, 0.9315, 0.2886], ["O", "1a", 0.7137, 0.6288, 0.3874]], "relaxed_in": "r²SCAN+U (U = 2.4 eV on Ni)", "before_relaxation": {"source": "a calculated one from the Materials Project", "space_group": "P1", "cell": {"a": 6.853, "b": 8.631, "c": 8.653, "alpha": 89.9, "beta": 67.7, "gamma": 82.69}, "sites": [["Sr", "1a", 0, 0, 0], ["Sr", "1a", 0.0002, 0.5983, 0.8023], ["Sr", "1a", 0.0009, 0.2006, 0.6033], ["Sr", "1a", 0.0006, 0.3988, 0.1997], ["Sr", "1a", 0.4327, 0.856, 0.5704], ["La", "1a", 0.4394, 0.2551, 0.7688], ["La", "1a", 0.4408, 0.0561, 0.1731], ["La", "1a", 0.441, 0.4573, 0.3737], ["La", "1a", 0.4441, 0.6548, 0.9674], ["La", "1a", 0.9902, 0.8002, 0.4048], ["Cu", "1a", 0.7257, 0.7274, 0.1833], ["Ni", "1a", 0.7183, 0.9273, 0.7859], ["Ni", "1a", 0.7227, 0.3267, 0.9844], ["Ni", "1a", 0.7255, 0.1282, 0.3839], ["Ni", "1a", 0.7247, 0.5263, 0.5846], ["O", "1a", 0.0334, 0.8939, 0.6869], ["O", "1a", 0.0585, 0.2928, 0.8849], ["O", "1a", 0.0636, 0.0856, 0.288], ["O", "1a", 0.0642, 0.5028, 0.4818], ["O", "1a", 0.068, 0.6947, 0.0869], ["O", "1a", 0.3668, 0.7619, 0.2868], ["O", "1a", 0.3915, 0.5493, 0.6831], ["O", "1a", 0.393, 0.1705, 0.4797], ["O", "1a", 0.3936, 0.355, 0.0785], ["O", "1a", 0.3978, 0.963, 0.8836], ["O", "1a", 0.7011, 0.8315, 0.9872], ["O", "1a", 0.7021, 0.5297, 0.0902], ["O", "1a", 0.7071, 0.1249, 0.888], ["O", "1a", 0.7083, 0.4249, 0.7933], ["O", "1a", 0.7088, 0.2316, 0.184], ["O", "1a", 0.7132, 0.7282, 0.6885], ["O", "1a", 0.7151, 0.0268, 0.5913], ["O", "1a", 0.7151, 0.3283, 0.4883], ["O", "1a", 0.7178, 0.93, 0.2866], ["O", "1a", 0.7188, 0.6284, 0.3854]]}}, "notes_on_the_results": {"notes": ["Through its 9 O, each Sr shares faces with 0 to 3 Sr, 2 to 5 La, 0 to 1 Cu and 3 to 4 Ni, edges with 0 to 3 Sr and 1 to 4 La, and corners with 4 Sr, 4 La and 1 Ni. Through its 9 O, each La shares faces with 2 to 5 Sr, 0 to 3 La, 0 to 1 Cu and 3 to 4 Ni, edges with 1 to 4 Sr and 0 to 3 La, and corners with 4 Sr, 4 La, 0 to 1 Cu and 0 to 1 Ni. Through its 6 O, Cu shares faces with 4 Sr and 4 La, and corners with 2 La and 4 Ni. Through its 6 O, Ni1 shares faces with 4 Sr and 4 La, and corners with 2 Sr, 1 Cu and 3 Ni (Ni–O–Ni 175 to 176°). Through their 6 O, Ni2 to Ni4 each share faces with 4 Sr and 4 La, and corners with 1 Sr, 1 La, 1 Cu and 3 Ni (Ni–O–Ni 175 to 178°).", "The formation energy is relative to fcc Sr (ferromagnetic in r²SCAN, unlike the real metal; the moments lower that metal by about 8 meV per Sr atom), double hcp La, fcc Cu, Ni's fitted energy and O₂'s fitted energy.", "Occupations of the d shells' natural orbitals, out of 1 for each spin, with U = 2.4 eV on Ni: Ni1, majority 1.00 × 3, 0.75, 0.70 and minority 1.00 × 2, 0.99, 0.39, 0.34; Ni2, majority 1.00 × 3, 0.91, 0.75 and minority 1.00 × 3, 0.29, 0.26; Ni3, majority 1.00 × 2, 0.99, 0.90, 0.81 and minority 1.00 × 2, 0.99, 0.28, 0.22; Ni4, majority 1.00 × 2, 0.99, 0.92, 0.86 and minority 1.00, 0.99 × 2, 0.23, 0.22.", "The electrons with a U may settle in several states, and this is the lowest that a search found in this cell.", "The band gap is indirect, from the zone-boundary point k = (0.5, 0.5, 0) to the zone-boundary point k = (0, 0.5, 0). Both edges of the gap belong to the majority spin. The least direct gap within one spin lies at a point near k = (0.53, 0.44, 0.11). Here k is in the reciprocal axes of the conventional cell.", "The crystal has moments on Cu, which has no U, and in our tests on such compounds so narrow a gap in r²SCAN+U was typically a seventh of HSE06's."]}, "run_times": {"relaxation_and_ground_state": ["The learned potential PET-OMat, first guess at the structure, which DFT may not use (35 atoms): 15 s on 4 vCPUs (AMD EPYC).", "r²SCAN+U single point, 17 runs (spin-polarised): from 2.1 min (35 atoms, 72 k-points, light settings) to 8.2 min (70 atoms, 40 k-points, light settings) on 16 vCPUs, summing to 1.7 h.", "r²SCAN+U single point, 3 runs (35 atoms, 72 k-points, spin-polarised, light settings): 8.0 to 8.5 min each on 32 vCPUs (AMD EPYC), summing to 25 min.", "r²SCAN+U search for the lowest filling of the orbitals, 2 runs (35 atoms, 8 k-points, spin-polarised, light settings): 2.0 to 4.1 min each on 4 vCPUs (AMD EPYC).", "r²SCAN+U search for the lowest filling of the orbitals (35 atoms, 8 k-points, spin-polarised, light settings): 81 s on 16 vCPUs (AMD EPYC).", "r²SCAN+U single point, 54 runs: from 17 s (35 atoms, 12 k-points, spin-polarised, light settings) to 13 min (70 atoms, 128 k-points, spin-polarised) on 16 vCPUs, summing to 1.7 h.", "r²SCAN+U relaxation, 6 runs (spin-polarised): from 3.4 min (35 atoms, 48 k-points, 8 steps) to 10 min (70 atoms, 24 k-points, 12 steps) on 16 vCPUs (AMD EPYC), summing to 35 min.", "r²SCAN+U single point with band energies, 4 runs (35 atoms, 256 k-points, spin-polarised): from 4.3 min (bands at 15 k-points) to 7.4 min (bands at 302 k-points) on 16 vCPUs (AMD EPYC), summing to 24 min.", "Together these used 84 vCPU-hours."]}}